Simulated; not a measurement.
{"formula": "Ca8Au2In", "space_group": "C2/m", "property": "Mössbauer parameters", "of": {"nucleus": "197Au"}, "method": {"name": "r²SCAN", "program": "dft", "known_error": "Those of linear gold(I) were 11 to 38% too small, and those of square-planar gold(III) up to 1.9 mm/s off, most of all where the measured one is near zero."}, "notes": ["Spin–orbit coupling is left out, which can move the gradients at and beside Au and In. In our tests it moved some heavy elements' by next to nothing, and Bi's in Bi₂Se₃ by over half.", "The line was fitted to shifts from −1.47 to +2.45 mm/s, so one outside that range may be further off."], "structure": {"cell": {"a": 9.366, "b": 13.733, "c": 5.708, "beta": 104.11}, "sites": [["Ca", "4g", 0, 0.2422, 0], ["Ca", "4i", 0.3736, 0, 0.1919], ["Ca", "8j", 0.1936, 0.1304, 0.5831], ["Au", "4h", 0, 0.3174, 0.5], ["In", "2a", 0, 0, 0]], "relaxed_in": "r²SCAN", "starting_structure": "a calculated one from the Alexandria database"}, "values": {"sites": {"Au": {"isomer_shift_mm_per_s": null, "quadrupole_splitting_mm_per_s": -0.61, "Vzz_1e21_V_per_m2": -5.54, "asymmetry": 0.46, "Vzz_axis": "along a"}}}, "ground_state": {"method": "r²SCAN", "program": "dft", "energy_above_hull_meV_per_atom": 56, "magnetic_order": "none"}, "notes_on_the_results": {"notes": ["The parameters are for atoms at rest. Velocities are for the γ ray of 77.3 keV. The splitting has the sign of eQVzz, for the ground level's tabulated quadrupole moment Q of +547 mb (Stone, IAEA, INDC(NDS)-0833, 2021).", "At Au the isomer shift comes out as +6.94 mm/s.", "At Au, a coarser mesh of k-points changes the quadrupole splitting by 0.03 mm/s.", "By Löwdin's projections in the DFT code, Au's d orbitals hold 9.66 electrons, and dxy + dx²−y² − (dxz + dyz)/2 − dz² is 0.00, with z along the axis of Vzz. These counts move charge from anions to cations, so they compare only between sites with like neighbours, and to about 0.03 electron. A positive imbalance makes Vzz more positive, but uneven p orbitals, which aren't counted, often outweigh it.", "The isomer shift is against a source in Pt, from the density at the nucleus by a straight line that is fitted to the measured shifts of 12 sites. It misses those by nearly a fifth of their range, so the shift isn't given as a value."]}, "run_times": {"this_property": ["r²SCAN single point with electric field gradients (11 atoms, 588 k-points): 4.3 min on 4 vCPUs (Intel Xeon).", "r²SCAN single point with electric field gradients on a coarser k-mesh as a check (11 atoms, 270 k-points): 84 s on 4 vCPUs (Intel Xeon).", "r²SCAN single point (11 atoms, 270 k-points): 20 s on 16 vCPUs (AMD EPYC).", "Together these used 28 vCPU-minutes."]}}